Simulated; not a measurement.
{"formula": "Sr2PrSbO6", "space_group": "P2_1/c", "property": "phonon spectrum", "method": {"name": "harmonic phonons by finite displacements in r²SCAN", "program": "Our DFT code for the forces and phonopy 4.13 for the interpolation, with our own scripts for the force constants and sums", "known_error": "In our tests of r²SCAN on insulators without moments, the highest optical frequency at Γ, without any longitudinal shift, was typically 1.3% from the measured one (91 crystals) and the entropy at 298 K 1.2% (62), with nine in ten within about 6 and 4%, but one soft polar mode was 30% too low."}, "notes": ["The force constants are from frozen waves at 8 distinct wavevectors, on a superlattice that is at least 11 Å across.", "The LO–TO splitting is from Born charges and ε∞ found by perturbation theory in our DFT code with r²SCAN.", "The sums over the modes are given whether or not the crystal survives to each temperature, and leave out anharmonicity and thermal expansion.", "The sums also lack the part of the 4f electrons that are held in the core.", "An instability between the calculated wavevectors could be missed, as could a weak one to a uniform strain.", "The Debye temperature is that of a Debye spectrum with the same mean frequency, and can lie far from the usual one, which rests on the sound waves.", "The dispersion's lines are in the reciprocal axes of the conventional cell, and run from Γ up to the wave that doubles the primitive cell. A point with * is interpolated, which is least sure for the lowest branches, and can make a real mode imaginary. At ζ = 0 the longitudinal modes have their shift for that direction.", "Wavevectors q are in the reciprocal axes of the conventional cell.", "Our tests of these vibrations against measurement had no crystal with a partly filled 4f shell in the core.", "The values leave out spin–orbit coupling.", "The remaining notes are on the crystal's structure and ground state.", "Pr is calculated as trivalent, with its 4f electrons held in the core, so their moment and levels are left out. Its PAW file is pslibrary's, regenerated with an added f projector that was set by agreement with VASP.", "Pr's filled 4f level can really lie above the anions' bands, and narrow the gap greatly.", "The gap in r²SCAN is usually too narrow, unless a real 4f level lies inside it.", "The ground state's values with spin–orbit coupling are our DFT code's without it, plus the changes that VASP finds in r²SCAN, since our DFT code can't add it with our PAW files that hold 4f electrons in the core."], "caution": "The crystal's structure or ground state is in some doubt; see the notes after the results.", "values": {"has_imaginary_modes": false, "highest_frequency_cm-1": 712, "optical_frequencies_at_gamma_cm-1": [82, 86, 96, 105, 106, 112, 112, 119, 121, 123, 129, 136, 144, 145, 150, 157, 169, 178, 178, 180, 184, 194, 201, 201, 205, 242, 250, 257, 263, 267, 270, 299, 324, 329, 344, 346, 354, 368, 374, 380, 394, 399, 401, 432, 446, 539, 549, 551, 563, 564, 569, 574, 587, 589, 660, 704, 712], "frequencies_at_zone_boundary_cm-1": {"q = (1/2, 0, 0)": [48, 56, 68, 74, 92, 93, 98, 103, 105, 110, 112, 120, 130, 134, 147, 152, 154, 161, 166, 169, 179, 184, 187, 189, 189, 192, 202, 202, 240, 247, 247, 252, 286, 288, 314, 321, 346, 354, 357, 359, 364, 369, 378, 389, 429, 430, 451, 453, 504, 507, 512, 516, 588, 595, 600, 604, 698, 699, 700, 702], "q = (0, 0, 1/2)": [53, 53, 59, 59, 93, 93, 108, 108, 113, 113, 120, 120, 132, 132, 137, 137, 149, 149, 162, 162, 182, 182, 190, 190, 201, 201, 203, 203, 245, 245, 261, 261, 269, 269, 316, 316, 335, 335, 359, 359, 383, 383, 394, 394, 417, 417, 436, 436, 541, 541, 552, 552, 567, 567, 588, 588, 679, 679, 708, 708], "q = (0, 1/2, 1/2)": [57, 57, 79, 79, 89, 89, 91, 91, 100, 100, 126, 126, 140, 140, 159, 159, 163, 163, 173, 173, 179, 179, 184, 184, 187, 187, 203, 203, 236, 236, 261, 261, 287, 287, 324, 324, 352, 352, 365, 365, 370, 370, 382, 382, 423, 423, 438, 438, 506, 506, 518, 518, 590, 590, 606, 606, 698, 698, 703, 703], "q = (1/2, 1/2, 0)": [64, 64, 81, 81, 88, 88, 95, 95, 102, 102, 116, 116, 129, 129, 133, 133, 156, 156, 166, 166, 180, 180, 184, 184, 199, 199, 206, 206, 240, 240, 279, 279, 283, 283, 314, 314, 344, 344, 355, 355, 374, 374, 381, 381, 436, 436, 444, 444, 524, 524, 564, 564, 579, 579, 585, 585, 677, 677, 701, 701], "q = (1/2, 1/2, 1/2)": [65, 65, 69, 69, 94, 94, 102, 102, 105, 105, 111, 111, 125, 125, 134, 134, 143, 143, 170, 170, 175, 175, 187, 187, 194, 194, 209, 209, 250, 250, 262, 262, 283, 283, 311, 311, 345, 345, 362, 362, 375, 375, 377, 377, 432, 432, 450, 450, 548, 548, 562, 562, 573, 573, 584, 584, 664, 664, 704, 704], "q = (1/2, 0, 1/2)": [70, 70, 78, 78, 83, 83, 96, 96, 105, 105, 114, 114, 133, 133, 144, 144, 151, 151, 168, 168, 179, 179, 186, 186, 199, 199, 200, 200, 240, 240, 268, 268, 273, 273, 315, 315, 347, 347, 359, 359, 364, 364, 386, 386, 433, 433, 450, 450, 508, 508, 550, 550, 570, 570, 597, 597, 693, 693, 702, 702], "q = (0, 1/2, 0)": [72, 72, 82, 82, 83, 83, 98, 98, 106, 106, 114, 114, 126, 126, 155, 155, 159, 159, 165, 165, 178, 178, 185, 185, 194, 194, 212, 212, 238, 238, 257, 257, 290, 290, 317, 317, 342, 342, 367, 367, 380, 380, 386, 386, 418, 418, 437, 437, 517, 517, 549, 549, 570, 570, 601, 601, 694, 694, 700, 700]}, "dispersion_cm-1": {"(ζ, 0, 0)": {"ζ = 0": [0, 0, 0, 82, 88, 96, 105, 108, 112, 112, 119, 121, 123, 135, 136, 144, 150, 151, 157, 169, 178, 178, 184, 194, 201, 201, 201, 230, 242, 250, 257, 263, 269, 271, 299, 325, 329, 346, 348, 368, 372, 381, 394, 399, 401, 432, 445, 446, 539, 549, 551, 563, 564, 569, 583, 587, 660, 687, 704, 712], "ζ = 1/4*": [54, 58, 61, 76, 85, 89, 99, 107, 110, 114, 120, 122, 128, 134, 136, 141, 145, 158, 163, 163, 174, 180, 181, 184, 197, 202, 210, 222, 236, 249, 253, 265, 274, 280, 311, 322, 334, 343, 351, 364, 372, 376, 383, 394, 415, 435, 447, 449, 520, 523, 533, 539, 578, 584, 592, 594, 683, 688, 702, 710], "ζ = 1/2": [48, 56, 68, 74, 92, 93, 98, 103, 105, 110, 112, 120, 130, 134, 147, 152, 154, 161, 166, 169, 179, 184, 187, 189, 189, 192, 202, 202, 240, 247, 247, 252, 286, 288, 314, 321, 346, 354, 357, 359, 364, 369, 378, 389, 429, 430, 451, 453, 504, 507, 512, 516, 588, 595, 600, 604, 698, 699, 700, 702]}, "(0, ζ, 0)": {"ζ = 0": [0, 0, 0, 82, 86, 98, 105, 106, 112, 112, 121, 121, 123, 129, 136, 144, 145, 155, 157, 178, 178, 179, 180, 184, 201, 201, 205, 223, 244, 250, 258, 263, 267, 270, 305, 324, 344, 346, 354, 368, 374, 379, 394, 399, 401, 420, 432, 450, 539, 549, 551, 563, 566, 574, 582, 589, 660, 689, 704, 712], "ζ = 1/4*": [43, 49, 77, 80, 89, 91, 97, 104, 111, 116, 117, 120, 122, 127, 132, 141, 148, 157, 164, 171, 172, 181, 184, 193, 197, 201, 201, 223, 243, 243, 255, 265, 271, 285, 312, 319, 344, 345, 358, 368, 375, 376, 394, 396, 403, 422, 434, 445, 529, 530, 543, 560, 567, 573, 594, 595, 675, 691, 702, 711], "ζ = 1/2": [72, 72, 82, 82, 83, 83, 98, 98, 106, 106, 114, 114, 126, 126, 155, 155, 159, 159, 165, 165, 178, 178, 185, 185, 194, 194, 212, 212, 238, 238, 257, 257, 290, 290, 317, 317, 342, 342, 367, 367, 380, 380, 386, 386, 418, 418, 437, 437, 517, 517, 549, 549, 570, 570, 601, 601, 694, 694, 700, 700]}, "(0, 0, ζ)": {"ζ = 0": [0, 0, 0, 82, 87, 96, 105, 112, 112, 115, 119, 121, 123, 136, 138, 144, 146, 150, 157, 169, 178, 180, 184, 194, 201, 201, 205, 226, 242, 250, 257, 263, 269, 274, 299, 324, 329, 346, 354, 368, 374, 381, 394, 399, 401, 432, 432, 446, 539, 549, 551, 564, 566, 569, 587, 588, 660, 683, 704, 712], "ζ = 1/4*": [29, 32, 62, 72, 79, 94, 103, 109, 111, 111, 121, 127, 129, 136, 141, 142, 147, 149, 156, 166, 173, 182, 188, 195, 196, 202, 206, 217, 243, 251, 256, 263, 268, 273, 305, 323, 330, 341, 355, 364, 377, 384, 392, 398, 404, 427, 432, 443, 539, 547, 551, 558, 566, 568, 587, 588, 668, 682, 705, 711], "ζ = 1/2": [53, 53, 59, 59, 93, 93, 108, 108, 113, 113, 120, 120, 132, 132, 137, 137, 149, 149, 162, 162, 182, 182, 190, 190, 201, 201, 203, 203, 245, 245, 261, 261, 269, 269, 316, 316, 335, 335, 359, 359, 383, 383, 394, 394, 417, 417, 436, 436, 541, 541, 552, 552, 567, 567, 588, 588, 679, 679, 708, 708]}}, "density_of_states": {"bin_width_cm-1": 40, "percent_of_modes": [0, 6, 13, 11, 13, 5, 7, 5, 6, 8, 4, 2, 1, 5, 7, 1, 1, 6]}, "mean_frequency_cm-1": 299, "mean_frequency_by_element_cm-1": {"Sr": 129, "Pr": 152, "Sb": 242, "O": 389}, "debye_temperature_of_the_mean_frequency_K": 573, "widest_gap_cm-1": 54, "branch_groups": [{"branches": 34, "range_cm-1": [0, 292], "kinetic_energy_percent": {"O": 36, "Sr": 35, "Pr": 17, "Sb": 12}}, {"branches": 14, "range_cm-1": [299, 454], "kinetic_energy_percent": {"O": 86, "Sb": 11}}, {"branches": 8, "range_cm-1": [504, 606], "kinetic_energy_percent": {"O": 96}}, {"branches": 4, "range_cm-1": [660, 712], "kinetic_energy_percent": {"O": 96}}], "zero_point_energy_meV_per_atom": 55.6, "vibrational_free_energy_meV_per_atom": {"50 K": 55, "100 K": 53, "200 K": 41, "298 K": 20, "600 K": -81, "1000 K": -272}, "vibrational_entropy_J_per_K_mol_atoms": {"50 K": 2.0, "100 K": 6.9, "200 K": 16.3, "298 K": 23.9, "600 K": 39.4, "1000 K": 51.7}, "isochoric_heat_capacity_J_per_K_mol_atoms": {"50 K": 4.3, "100 K": 10.2, "200 K": 17.1, "298 K": 20.4, "600 K": 23.6, "1000 K": 24.4}, "isochoric_specific_heat_at_298_K_J_per_g_K": 0.382, "mean_on_site_force_constant_N_per_m": {"Sr": 105, "Pr": 242, "Sb": 564, "O": 172}, "rms_displacement_along_one_axis_at_298_K_Å": {"Sr": 0.09, "Pr": 0.069, "Sb": 0.055, "O": 0.095}, "rms_displacement_along_one_axis_at_0_K_Å": {"Sr": 0.042, "Pr": 0.032, "Sb": 0.028, "O": 0.06}, "rms_displacement_by_axis_at_298_K_Å": {"Sr": {"a": 0.089, "b": 0.087, "c": 0.09}, "Pr": {"a": 0.07, "b": 0.067, "c": 0.071}, "Sb": {"a": 0.056, "b": 0.055, "c": 0.055}, "O": {"a": 0.094, "b": 0.095, "c": 0.096}}}, "structure": {"cell": {"a": 5.898, "b": 6.03, "c": 10.241, "beta": 124.74}, "sites": [["Sr", "4e", 0.2617, 0.0432, 0.7498], ["Pr", "2a", 0, 0, 0], ["Sb", "2d", 0.5, 0, 0.5], ["O", "4e", 0.1801, 0.0342, 0.2731], ["O", "4e", 0.2746, 0.6869, 0.0462], ["O", "4e", 0.3721, 0.2283, 0.0536]], "relaxed_in": "r²SCAN", "starting_structure": "a calculated one from the Open Quantum Materials Database"}, "ground_state": {"method": "r²SCAN", "program": "our DFT code", "energy_above_hull_meV_per_atom": 0, "magnetic_order_without_4f_moments": "none"}, "notes_on_the_results": {"notes": ["The optical frequencies at Γ are without the shift of the longitudinal modes, which takes none above the highest.", "The zone's boundary is listed only where a wave doubles the cell. The softest mode there has 44% of its kinetic energy on Sr, 36% on Pr and 20% on O.", "The remaining notes are on the crystal's structure and ground state.", "Learned potentials relaxed some other structures of this formula and put them higher, and DFT didn't calculate them, so one may still be lower."]}, "run_times": {"this_property": ["Our DFT code, r²SCAN single point, 37 runs (20 atoms, 32 k-points): 18 to 32 s each on 4 vCPUs (AMD EPYC), summing to 16 min.", "Our DFT code, r²SCAN single point, 108 runs (40 atoms, 16 k-points): 13 to 21 s each on 16 vCPUs (AMD EPYC), summing to 28 min.", "Our DFT code, r²SCAN DFPT permittivity and Born charges with their ground state (20 atoms, 36 k-points, 144-point k-mesh for the field's response in a reduced basis): 3.3 min on 16 vCPUs (AMD EPYC).", "phonopy, phonon spectrum and thermal properties from given force constants (20 atoms): 12 s on 4 vCPUs (Intel Xeon).", "phonopy, phonon density of states from given force constants (20 atoms): 4 s on 4 vCPUs (Intel Xeon).", "phonopy, phonon dispersion from given force constants (20 atoms): 1 s on 4 vCPUs (Intel Xeon).", "Together these used 9.4 vCPU-hours."]}}